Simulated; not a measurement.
{"formula": "Y6CoRh5", "space_group": "Cmmm", "property": "Bader charges", "method": {"name": "r²SCAN, with Bader's analysis of the density", "program": "our DFT code", "known_error": "In our tests on over 100 crystals, our DFT code's and VASP's mean charges of an element differed by 0.01 e in the median, and by about 0.3 e at most, in perchlorates, where our DFT code's match a calculation with all the electrons."}, "notes": ["Sites are numbered by element in the order of the structure's list, and are given only where an element's atoms differ by 0.05 e or more.", "A Bader charge is not an oxidation state: in a salt it's usually smaller, and in an alloy it also counts how the atoms share the space.", "Our own script averages the atoms' charges, and gives any maximum of the density on a bond between two like atoms of a non-metal or metalloid to those atoms.", "Electrons between the atoms, as in an electride, count as an atom's unless the density has a maximum there.", "The remaining notes are on the crystal's structure and ground state.", "r²SCAN puts the magnetic metals Cr, Fe and Co too low in energy beside many of their compounds, so one that has been made can seem unstable, most of all where that element is among its competing phases.", "r²SCAN can give a metal moments that are too large, or that the real one lacks, and can choose the wrong order."], "structure": {"cell": {"a": 4.829, "b": 14.476, "c": 6.831}, "sites": [["Y", "4k", 0, 0, 0.2492], ["Y", "8n", 0, 0.3337, 0.2493], ["Co", "2b", 0.5, 0, 0], ["Rh", "2c", 0.5, 0, 0.5], ["Rh", "4i", 0, 0.166, 0], ["Rh", "4j", 0, 0.1676, 0.5]], "relaxed_in": "r²SCAN", "starting_structure": "a calculated one from the Alexandria database"}, "values": {"mean_charges_e": {"Y": 1.59, "Co": -1.11, "Rh": -1.68}, "charges_of_unlike_sites_e": {"Rh1": -1.75, "Rh2": -1.75, "Rh3": -1.57}, "mean_basin_volumes_Å3": {"Y": 14.7, "Co": 21.4, "Rh": 25.8}}, "ground_state": {"method": "r²SCAN", "program": "our DFT code", "energy_above_hull_meV_per_atom": 17, "magnetic_order": "ferromagnetic"}, "run_times": {"this_property": ["Our DFT code, r²SCAN single point with Bader charges (12 atoms, 384 k-points, spin-polarised): 53 s on 16 vCPUs (AMD EPYC)."]}}